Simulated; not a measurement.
{"formula": "SrRh4Sb2", "space_group": "P4_2/mnm", "property": "Mössbauer parameters", "of": {"nucleus": "121Sb"}, "method": {"name": "r²SCAN", "program": "dft", "known_error": "In our tests its isomer shifts missed 16 measured ones by 0.5 mm/s on average, and its quadrupole couplings missed 83 measured ones of various elements, three of them Sb's, by 10% in the median."}, "notes": ["The parameters are for atoms at rest. Velocities are for the γ ray of 37.13 keV. The coupling is eQVzz, for the ground level's tabulated quadrupole moment Q of −543 mb (Stone, IAEA, INDC(NDS)-0833, 2021).", "The isomer shift is against InSb, from the density at the nucleus by a straight line that is fitted to the measured shifts of 16 sites. In our tests that line put InSb itself at +0.47 mm/s, and not at zero. How well it ranks similar crystals hasn't been tested.", "Spin–orbit coupling is left out, which can move the gradients at and beside Sb. In our tests it moved some heavy elements' by next to nothing, and Bi's in Bi₂Se₃ by over half."], "structure": {"cell": {"a": 8.116, "c": 4.033}, "sites": [["Sr", "2a", 0, 0, 0], ["Rh", "8i", 0.1519, 0.5765, 0], ["Sb", "4f", 0.2724, 0.2724, 0]], "relaxed_in": "r²SCAN", "starting_structure": "a calculated one from the Alexandria database"}, "values": {"sites": {"Sb": {"isomer_shift_mm_per_s": 2.06, "quadrupole_coupling_mm_per_s": -2.31, "Vzz_1e21_V_per_m2": 5.27, "asymmetry": 0.67, "Vzz_axis": "at right angles to c"}}}, "ground_state": {"method": "r²SCAN", "program": "dft", "energy_above_hull_meV_per_atom": 26, "magnetic_order": "none"}, "notes_on_the_results": {"notes": ["By Löwdin's projections, Sb's valence shell holds 1.43 s and 3.34 p electrons, of which the p orbital along the axis of Vzz holds 1.13 electrons, and the two across it 1.11 each on average. These counts move charge from anions to cations, so they compare only between sites with like neighbours, and to about 0.03 electron. In our tests an imbalance of under 0.2 electron followed the gradient poorly. In a few test crystals an s electron was worth about −19 mm/s of shift, and a p electron +1."]}, "run_times": {"this_property": ["r²SCAN single point with electric field gradients (14 atoms, 704 k-points): 21 s on 16 vCPUs (AMD EPYC).", "r²SCAN single point with electric field gradients (14 atoms, 350 k-points): 30 s on 4 vCPUs (AMD EPYC).", "r²SCAN single point (14 atoms, 350 k-points): 46 s on 4 vCPUs (AMD EPYC).", "Together these used 11 vCPU-minutes."]}}